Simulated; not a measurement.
{"material": "Au on O-terminated diamond(001)", "family": "contacts to diamond", "design": {"semiconductor": "diamond", "face": "(001)", "contact": "Au", "termination": "O"}, "name": "Au on O-terminated diamond(001)", "semiconductor": "diamond", "semiconductor_face": "(001)", "contact": "Au", "contact_structure": "fcc", "contact_space_group": "Fm-3m", "spin": "none, so any magnetic order is left out", "terminating_element": "O", "segregated_element": null, "method": "Periodic cells of alternating semiconductor and contact, each with two interfaces and its own orientation of the contact, which takes the strain. The learned potential PET-MAD chose each cell's endings and arrangement. Our DFT code then relaxed all but the semiconductor's middle in r²SCAN (PAW, 480 eV). A barrier joins r²SCAN's Fermi level to the bulk's HSE06 band edges through the electrostatic potential in that middle, with spin–orbit coupling in the valence edge. It and the interface energy are means of the cell's two interfaces. The interface energy is against the bulk semiconductor and the strained contact, whose strain energy is the learned potential's, at the chemical potentials given, which are in the middle of any range that is left free, and against the pure element for any added atoms. That with no reservoir has each cell at the potentials that favour it least, of those that the two crystals allow. A relaxation has settled once its forces are under 0.12 eV/Å and the next step promises under 0.03 eV, or once they are under 0.35 eV/Å and two steps have gained under 0.03 eV.", "check_against_measurements": {"summary": "This method failed its comparison with measurements on such contacts. Against published hole barriers of 38 contacts on bare or terminated diamond, it was 0.62 eV off (root mean square), and 0.31 eV too high on average. The difference between two contacts or terminations was 0.66 eV off, which ties with the 0.67 eV of predicting none. Compounds and interface energies are unchecked. That comparison came before terminated faces were made to keep their order, and a rerun of most of those cases was no better. The calculated gap is 5.30 eV, against a measured 5.47 (as quoted by Baumann and Nemanich, Journal of Applied Physics 83, 2072, 1998). So these values are this method's, and aren't known to be a real contact's.", "properties": {}}, "notes": ["the interface energy includes the added atoms' binding, against their own gas or crystal, so it can be negative", "every interface is clean and at 0 K; the search lets the outer 3 to 4 Å of each crystal mix, which for a reactive metal can take up most or all of the contact, as that may be only 11 Å thick", "the search is short and can miss the lowest arrangement, and the barriers have no image lowering or band bending", "the k-mesh is shifted to leave out the zone's centre, so states at a band's very edge aren't sampled; a negative barrier means that the Fermi level lies in the band, and its size is rough", "VASP supplied the band edges' small steps from the k-mesh to the true extrema, and the spin–orbit shift", "each face has one terminating atom for each of its outer atoms, and the search favoured arrangements that keep that layer on it under the contact"], "electron_barrier_eV": 2.44, "hole_barrier_eV": 2.86, "hse06_band_gap_eV": 5.3, "interface_energy_J_per_m2": -0.62, "interface_energy_with_no_reservoir_J_per_m2": -0.62, "values_are": "means over the cells", "cells_without_a_result": 0, "barrier_standard_error_eV": 0.29, "barrier_standard_error_is": "from these cells' scatter", "chemical_potentials_against_the_elements_eV": {"C": 0.0, "Au": 0.0}, "cells": [{"contact_face": "(111)", "contact_strains_percent": [-0.3, -1.3], "area_angstrom2": 50.7, "formula": "C152Au42O16", "electron_barrier_eV": 2.37, "hole_barrier_eV": 2.93, "interface_energy_J_per_m2": -0.69, "rough_electron_barriers_at_the_semiconductors_upper_and_lower_faces_from_the_field_in_its_middle_eV": [2.06, 2.68], "k_mesh": [6, 4, 1], "largest_force_eV_per_angstrom": 0.208, "relaxation_settled": true, "thickest_mixed_layer_angstrom": 0.0, "contact_atoms": 42, "contact_atoms_over_3.6_angstrom_from_the_semiconductors": 42, "structure_from_the_learned_potential": {"lattice_angstrom": [[-5.035, 0.0, 0.0], [-2.518, -10.071, 0.0], [-0.951, 4.13, 36.455]], "species": ["Au", "Au", "Au", "Au", "Au", "Au", "Au", "Au", "Au", "Au", "Au", "Au", "Au", "Au", "O", "O", "O", "O", "O", "O", "O", "O", "C", "C", "C", "C", "C", "C", "C", "C", "C", "C", "C", "C", "C", "C", "C", "C", "C", "C", "C", "C", "C", "C", "C", "C", "C", "C", "C", "C", "C", "C", "C", "C", "C", "C", "C", "C", "C", "C", "C", "C", "C", "C", "C", "C", "C", "C", "C", "C", "C", "C", "C", "C", "C", "C", "C", "C", "C", "C", "C", "C", "C", "C", "C", "C", "C", "C", "C", "C", "C", "C", "C", "C", "C", "C", "C", "C", "C", "C", "C", "C", "C", "C", "C", "C", "C", "C", "C", "C", "C", "C", "C", "C", "C", "C", "C", "C", "C", "C", "C", "C", "C", "C", "C", "C", "C", "C", "C", "C", "C", "C", "C", "C", "C", "C", "C", "C", "C", "C", "C", "C", "C", "C", "C", "C", "C", "C", "C", "C", "C", "C", "C", "C", "C", "C", "C", "C", "C", "C", "C", "C", "C", "C", "C", "C", "C", "C", "C", "C", "C", "C", "C", "C", "O", "O", "O", "O", "O", "O", "O", "O", "Au", "Au", "Au", "Au", "Au", "Au", "Au", "Au", "Au", "Au", "Au", "Au", "Au", "Au", "Au", "Au", "Au", "Au", "Au", "Au", "Au", "Au", "Au", "Au", "Au", "Au", "Au", "Au"], "cartesian_positions_angstrom": [[-4.582, -2.702, -13.69], [-2.063, -4.14, -13.692], [-2.065, -7.014, -13.689], [-2.065, -1.262, -13.687], [-4.584, -8.454, -13.687], [-4.581, -5.578, -13.69], [-7.101, -9.893, -13.682], [-3.732, -9.891, -11.234], [-1.214, -2.701, -11.232], [-3.732, -1.264, -11.229], [-6.25, -8.448, -11.226], [-3.732, -7.014, -11.225], [-3.731, -4.139, -11.225], [-6.249, -5.574, -11.224], [-2.547, -0.005, -8.277], [-2.541, -10.073, -8.281], [-3.771, -5.032, -7.929], [-6.286, -7.607, -7.917], [-1.252, -2.442, -7.918], [-1.254, -5.038, -7.92], [-3.777, -2.454, -7.915], [-3.77, -7.6, -7.925], [-2.516, -7.568, -7.108], [-2.515, -2.499, -7.1], [-5.036, -2.501, -7.097], [-5.032, -5.033, -7.103], [-2.518, -5.033, -7.103], [-5.03, -7.57, -7.098], [-2.527, -0.002, -7.082], [-2.527, -10.07, -7.086], [-5.035, -3.774, -6.239], [-2.515, -6.3, -6.247], [-5.039, -6.296, -6.24], [-2.517, -3.774, -6.238], [-2.516, -1.262, -6.22], [-5.036, -1.26, -6.223], [-2.518, -8.804, -6.225], [-5.029, -8.809, -6.221], [-6.295, -6.296, -5.349], [-1.26, -3.772, -5.346], [-3.775, -3.775, -5.344], [-3.776, -6.299, -5.348], [-1.26, -1.253, -5.327], [-6.291, -8.816, -5.33], [-3.776, -8.815, -5.327], [-3.775, -1.254, -5.333], [-1.26, -5.036, -4.455], [-3.776, -5.038, -4.452], [-1.261, -2.519, -4.449], [-6.293, -7.551, -4.451], [-3.776, -7.553, -4.448], [-3.776, -2.514, -4.451], [-1.256, 0.003, -4.445], [-3.779, -0.003, -4.449], [-5.036, -10.071, -3.561], [-5.036, -7.553, -3.561], [-5.036, -5.036, -3.561], [-2.518, -10.071, -3.561], [-2.518, -7.553, -3.561], [-2.518, -5.036, -3.561], [-2.518, -2.518, -3.561], [-5.036, -2.518, -3.561], [-5.036, -8.812, -2.67], [-5.036, -6.294, -2.67], [-5.036, -3.777, -2.67], [-2.518, -8.812, -2.67], [-2.518, -6.294, -2.67], [-2.518, -3.777, -2.67], [-2.518, -1.259, -2.67], [-5.036, -1.259, -2.67], [-1.259, -1.259, -1.78], [-3.777, -8.812, -1.78], [-3.777, -6.294, -1.78], [-3.777, -1.259, -1.78], [-6.294, -8.812, -1.78], [-6.294, -6.294, -1.78], [-1.259, -3.777, -1.78], [-3.777, -3.777, -1.78], [-3.777, -10.071, -0.89], [-3.777, -7.553, -0.89], [-3.777, -5.036, -0.89], [-3.777, 0.0, -0.89], [-6.294, -7.553, -0.89], [-6.294, -5.036, -0.89], [-1.259, -2.518, -0.89], [-3.777, -2.518, -0.89], [-5.036, -2.518, 0.0], [-2.518, -10.071, 0.0], [-2.518, -7.553, 0.0], [-2.518, -2.518, 0.0], [-5.036, -10.071, 0.0], [-5.036, -7.553, 0.0], [-5.036, -5.036, 0.0], [-2.518, -5.036, 0.0], [-5.036, -1.259, 0.89], [-2.518, -8.812, 0.89], [-2.518, -6.294, 0.89], [-2.518, -1.259, 0.89], [-5.036, -8.812, 0.89], [-5.036, -6.294, 0.89], [-5.036, -3.777, 0.89], [-2.518, -3.777, 0.89], [-3.777, -3.777, 1.78], [-3.777, -1.259, 1.78], [-6.294, -8.812, 1.78], [-1.259, -3.777, 1.78], [-1.259, -1.259, 1.78], [-3.777, -8.812, 1.78], [-3.777, -6.294, 1.78], [-6.294, -6.294, 1.78], [-3.777, -2.518, 2.67], [-6.294, -10.071, 2.67], [-6.294, -7.553, 2.67], [-1.259, -2.518, 2.67], [-3.777, -10.071, 2.67], [-3.777, -7.553, 2.67], [-3.777, -5.036, 2.67], [-1.259, -5.036, 2.67], [-2.518, -5.036, 3.561], [-2.518, -2.518, 3.561], [-5.036, -10.071, 3.561], [-5.036, -5.036, 3.561], [-5.036, -2.518, 3.561], [-2.518, -10.071, 3.561], [-2.518, -7.553, 3.561], [-5.036, -7.553, 3.561], [-2.519, -8.809, 4.448], [-2.521, -6.295, 4.448], [-5.034, -6.293, 4.449], [-5.04, -1.26, 4.45], [-5.041, -8.812, 4.444], [-5.035, -3.776, 4.449], [-2.518, -3.78, 4.448], [-2.517, -1.259, 4.445], [-6.297, -8.806, 5.333], [-6.295, -6.289, 5.342], [-3.776, -6.289, 5.337], [-1.261, -3.771, 5.339], [-3.781, -8.813, 5.342], [-3.775, -3.775, 5.339], [-3.777, -1.261, 5.333], [-1.263, -1.262, 5.342], [-6.294, -7.555, 6.226], [-1.257, -5.028, 6.224], [-3.78, -7.55, 6.219], [-3.779, -5.036, 6.224], [-3.779, -2.517, 6.226], [-3.785, -10.072, 6.226], [-1.264, -2.513, 6.226], [-6.298, -10.067, 6.215], [-2.517, -2.518, 7.111], [-2.519, -5.036, 7.11], [-2.521, -7.553, 7.105], [-0.004, 0.004, 7.105], [-2.526, 0.002, 7.106], [-5.034, -5.034, 7.11], [-5.044, -2.515, 7.115], [-5.036, -7.548, 7.109], [-2.518, -3.777, 8.002], [-2.514, -6.293, 7.999], [-2.52, -1.254, 7.996], [-5.037, -1.256, 7.995], [-5.039, -3.776, 8.006], [-5.037, -8.806, 7.997], [-2.526, -8.808, 8.0], [-5.04, -6.294, 8.002], [-1.258, -1.25, 8.859], [-3.78, -1.255, 8.859], [-1.264, -3.762, 8.87], [-3.778, -3.78, 8.869], [-3.777, -6.298, 8.865], [-6.302, -8.809, 8.864], [-6.296, -6.287, 8.862], [-3.777, -8.802, 8.866], [-1.262, -2.502, 9.684], [-1.258, 0.009, 9.677], [-3.776, -5.036, 9.689], [-3.789, 0.003, 9.686], [-1.258, -5.028, 9.676], [-3.771, -2.511, 9.684], [-3.775, -7.549, 9.698], [-6.295, -7.546, 9.68], [-6.382, -5.779, 13.006], [-3.864, -4.345, 13.005], [-1.345, -2.903, 13.011], [-3.863, -7.22, 13.008], [-3.862, -1.466, 13.013], [-3.862, -10.097, 13.014], [-6.38, -8.658, 13.012], [-3.022, -5.775, 15.477], [-5.54, -4.336, 15.478], [-3.022, -2.899, 15.479], [-0.504, -1.459, 15.48], [-5.539, -7.212, 15.478], [-3.022, -8.652, 15.479], [-5.539, -10.091, 15.48], [-2.181, -7.207, 17.912], [-4.699, -5.769, 17.913], [-2.181, -4.331, 17.912], [-7.216, -10.085, 17.911], [-4.698, -8.646, 17.912], [-4.698, -2.892, 17.912], [-2.18, -1.454, 17.912], [-6.375, -8.642, 20.335], [-3.858, -7.204, 20.337], [-6.377, -5.766, 20.338], [-3.857, -1.45, 20.333], [-3.856, -10.082, 20.333], [-3.858, -4.328, 20.337], [-1.339, -2.89, 20.335]]}, "structure_relaxed_in_r2scan": {"lattice_angstrom": [[-5.035, 0.0, 0.0], [-2.518, -10.071, 0.0], [-0.974, 4.133, 36.277]], "species": ["Au", "Au", "Au", "Au", "Au", "Au", "Au", "Au", "Au", "Au", "Au", "Au", "Au", "Au", "O", "O", "O", "O", "O", "O", "O", "O", "C", "C", "C", "C", "C", "C", "C", "C", "C", "C", "C", "C", "C", "C", "C", "C", "C", "C", "C", "C", "C", "C", "C", "C", "C", "C", "C", "C", "C", "C", "C", "C", "C", "C", "C", "C", "C", "C", "C", "C", "C", "C", "C", "C", "C", "C", "C", "C", "C", "C", "C", "C", "C", "C", "C", "C", "C", "C", "C", "C", "C", "C", "C", "C", "C", "C", "C", "C", "C", "C", "C", "C", "C", "C", "C", "C", "C", "C", "C", "C", "C", "C", "C", "C", "C", "C", "C", "C", "C", "C", "C", "C", "C", "C", "C", "C", "C", "C", "C", "C", "C", "C", "C", "C", "C", "C", "C", "C", "C", "C", "C", "C", "C", "C", "C", "C", "C", "C", "C", "C", "C", "C", "C", "C", "C", "C", "C", "C", "C", "C", "C", "C", "C", "C", "C", "C", "C", "C", "C", "C", "C", "C", "C", "C", "C", "C", "C", "C", "C", "C", "C", "C", "O", "O", "O", "O", "O", "O", "O", "O", "Au", "Au", "Au", "Au", "Au", "Au", "Au", "Au", "Au", "Au", "Au", "Au", "Au", "Au", "Au", "Au", "Au", "Au", "Au", "Au", "Au", "Au", "Au", "Au", "Au", "Au", "Au", "Au"], "cartesian_positions_angstrom": [[-4.579, -2.705, -13.575], [-2.06, -4.143, -13.578], [-2.061, -7.018, -13.576], [-2.06, -1.265, -13.57], [-4.578, -8.458, -13.571], [-4.578, -5.581, -13.578], [-7.096, -9.897, -13.568], [-3.744, -9.887, -11.167], [-1.223, -2.698, -11.158], [-3.743, -1.263, -11.164], [-6.26, -8.445, -11.163], [-3.742, -7.009, -11.158], [-3.741, -4.136, -11.16], [-6.259, -5.572, -11.16], [-2.522, -0.001, -8.313], [-2.513, -10.07, -8.314], [-3.776, -5.035, -7.922], [-6.295, -7.608, -7.914], [-1.259, -2.462, -7.915], [-1.26, -5.039, -7.921], [-3.776, -2.46, -7.914], [-3.777, -7.609, -7.915], [-2.519, -7.572, -7.102], [-2.518, -2.5, -7.102], [-5.035, -2.499, -7.102], [-5.036, -5.035, -7.109], [-2.519, -5.035, -7.107], [-5.037, -7.573, -7.103], [-2.514, -0.001, -7.11], [-2.518, -10.07, -7.111], [-5.036, -3.773, -6.244], [-2.517, -6.298, -6.243], [-5.036, -6.298, -6.245], [-2.518, -3.773, -6.242], [-2.518, -1.258, -6.232], [-5.036, -1.258, -6.233], [-2.52, -8.813, -6.232], [-5.035, -8.814, -6.232], [-6.294, -6.297, -5.347], [-1.258, -3.774, -5.347], [-3.777, -3.775, -5.346], [-3.777, -6.296, -5.348], [-1.258, -1.26, -5.338], [-6.295, -8.812, -5.339], [-3.777, -8.812, -5.336], [-3.777, -1.259, -5.338], [-1.259, -5.036, -4.456], [-3.776, -5.036, -4.455], [-1.259, -2.518, -4.45], [-6.294, -7.554, -4.45], [-3.776, -7.553, -4.45], [-3.777, -2.517, -4.45], [-1.259, -0.0, -4.45], [-3.777, 0.0, -4.451], [-5.036, -10.071, -3.561], [-5.036, -7.553, -3.561], [-5.036, -5.036, -3.561], [-2.518, -10.071, -3.561], [-2.518, -7.553, -3.561], [-2.518, -5.036, -3.561], [-2.518, -2.518, -3.561], [-5.036, -2.518, -3.561], [-5.036, -8.812, -2.67], [-5.036, -6.294, -2.67], [-5.036, -3.777, -2.67], [-2.518, -8.812, -2.67], [-2.518, -6.294, -2.67], [-2.518, -3.777, -2.67], [-2.518, -1.259, -2.67], [-5.036, -1.259, -2.67], [-1.259, -1.259, -1.78], [-3.777, -8.812, -1.78], [-3.777, -6.294, -1.78], [-3.777, -1.259, -1.78], [-6.294, -8.812, -1.78], [-6.294, -6.294, -1.78], [-1.259, -3.777, -1.78], [-3.777, -3.777, -1.78], [-3.777, -10.071, -0.89], [-3.777, -7.553, -0.89], [-3.777, -5.036, -0.89], [-3.777, 0.0, -0.89], [-6.294, -7.553, -0.89], [-6.294, -5.036, -0.89], [-1.259, -2.518, -0.89], [-3.777, -2.518, -0.89], [-5.036, -2.518, 0.0], [-2.518, -10.071, 0.0], [-2.518, -7.553, 0.0], [-2.518, -2.518, 0.0], [-5.036, -10.071, 0.0], [-5.036, -7.553, 0.0], [-5.036, -5.036, 0.0], [-2.518, -5.036, 0.0], [-5.036, -1.259, 0.89], [-2.518, -8.812, 0.89], [-2.518, -6.294, 0.89], [-2.518, -1.259, 0.89], [-5.036, -8.812, 0.89], [-5.036, -6.294, 0.89], [-5.036, -3.777, 0.89], [-2.518, -3.777, 0.89], [-3.777, -3.777, 1.78], [-3.777, -1.259, 1.78], [-6.294, -8.812, 1.78], [-1.259, -3.777, 1.78], [-1.259, -1.259, 1.78], [-3.777, -8.812, 1.78], [-3.777, -6.294, 1.78], [-6.294, -6.294, 1.78], [-3.777, -2.518, 2.67], [-6.294, -10.071, 2.67], [-6.294, -7.553, 2.67], [-1.259, -2.518, 2.67], [-3.777, -10.071, 2.67], [-3.777, -7.553, 2.67], [-3.777, -5.036, 2.67], [-1.259, -5.036, 2.67], [-2.518, -5.036, 3.561], [-2.518, -2.518, 3.561], [-5.036, -10.071, 3.561], [-5.036, -5.036, 3.561], [-5.036, -2.518, 3.561], [-2.518, -10.071, 3.561], [-2.518, -7.553, 3.561], [-5.036, -7.553, 3.561], [-2.518, -8.812, 4.449], [-2.517, -6.294, 4.45], [-5.035, -6.294, 4.449], [-5.035, -1.259, 4.45], [-5.035, -8.812, 4.449], [-5.035, -3.776, 4.449], [-2.518, -3.777, 4.449], [-2.518, -1.259, 4.449], [-6.294, -8.811, 5.339], [-6.294, -6.295, 5.34], [-3.777, -6.295, 5.34], [-1.259, -3.776, 5.338], [-3.777, -8.81, 5.338], [-3.776, -3.778, 5.338], [-3.776, -1.259, 5.34], [-1.259, -1.256, 5.339], [-6.294, -7.553, 6.23], [-1.259, -5.035, 6.228], [-3.776, -7.554, 6.231], [-3.777, -5.036, 6.23], [-3.776, -2.519, 6.229], [-3.776, -10.068, 6.229], [-1.259, -2.517, 6.226], [-6.294, -10.07, 6.23], [-2.517, -2.517, 7.118], [-2.516, -5.034, 7.119], [-2.517, -7.554, 7.121], [-0.001, -0.002, 7.12], [-2.517, -0.0, 7.12], [-5.037, -5.035, 7.119], [-5.037, -2.516, 7.117], [-5.035, -7.553, 7.121], [-2.518, -3.775, 8.012], [-2.519, -6.293, 8.011], [-2.517, -1.259, 8.013], [-5.035, -1.26, 8.014], [-5.034, -3.775, 8.011], [-5.033, -8.813, 8.014], [-2.518, -8.814, 8.013], [-5.035, -6.293, 8.012], [-1.258, -1.265, 8.884], [-3.776, -1.261, 8.883], [-1.258, -3.775, 8.882], [-3.776, -3.775, 8.883], [-3.777, -6.292, 8.883], [-6.293, -8.812, 8.884], [-6.295, -6.29, 8.88], [-3.775, -8.814, 8.886], [-1.262, -2.521, 9.701], [-1.262, -0.005, 9.693], [-3.778, -5.033, 9.696], [-3.778, -0.001, 9.694], [-1.259, -5.034, 9.696], [-3.779, -2.517, 9.699], [-3.779, -7.552, 9.693], [-6.294, -7.55, 9.691], [-6.368, -5.782, 13.094], [-3.85, -4.344, 13.094], [-1.332, -2.904, 13.093], [-3.85, -7.221, 13.093], [-3.849, -1.466, 13.098], [-3.849, -10.098, 13.096], [-6.367, -8.659, 13.097], [-3.018, -5.771, 15.515], [-5.536, -4.332, 15.515], [-3.018, -2.894, 15.516], [-0.5, -1.455, 15.517], [-5.536, -7.208, 15.515], [-3.018, -8.648, 15.516], [-5.535, -10.087, 15.518], [-2.189, -7.206, 17.908], [-4.707, -5.767, 17.909], [-2.189, -4.329, 17.908], [-7.224, -10.083, 17.909], [-4.706, -8.644, 17.909], [-4.706, -2.891, 17.908], [-2.188, -1.452, 17.909], [-6.378, -8.64, 20.313], [-3.862, -7.202, 20.315], [-6.381, -5.765, 20.315], [-3.86, -1.449, 20.31], [-3.86, -10.08, 20.31], [-3.862, -4.327, 20.314], [-1.343, -2.889, 20.313]]}}, {"contact_face": "(111)", "contact_strains_percent": [3.6, -0.3], "area_angstrom2": 38.0, "formula": "C120Au30O12", "electron_barrier_eV": 2.86, "hole_barrier_eV": 2.44, "interface_energy_J_per_m2": -0.65, "k_mesh": [6, 4, 1], "largest_force_eV_per_angstrom": 0.214, "relaxation_settled": true, "thickest_mixed_layer_angstrom": 0.0, "contact_atoms": 30, "contact_atoms_over_3.6_angstrom_from_the_semiconductors": 30, "structure_from_the_learned_potential": {"lattice_angstrom": [[-5.035, 0.0, 0.0], [-2.518, -7.553, 0.0], [-2.236, -2.566, 36.217]], "species": ["Au", "Au", "Au", "Au", "Au", "Au", "Au", "Au", "Au", "Au", "O", "O", "O", "O", "O", "O", "C", "C", "C", "C", "C", "C", "C", "C", "C", "C", "C", "C", "C", "C", "C", "C", "C", "C", "C", "C", "C", "C", "C", "C", "C", "C", "C", "C", "C", "C", "C", "C", "C", "C", "C", "C", "C", "C", "C", "C", "C", "C", "C", "C", "C", "C", "C", "C", "C", "C", "C", "C", "C", "C", "C", "C", "C", "C", "C", "C", "C", "C", "C", "C", "C", "C", "C", "C", "C", "C", "C", "C", "C", "C", "C", "C", "C", "C", "C", "C", "C", "C", "C", "C", "C", "C", "C", "C", "C", "C", "C", "C", "C", "C", "C", "C", "C", "C", "C", "C", "C", "C", "C", "C", "C", "C", "C", "C", "C", "C", "C", "C", "C", "C", "C", "C", "C", "C", "C", "C", "O", "O", "O", "O", "O", "O", "Au", "Au", "Au", "Au", "Au", "Au", "Au", "Au", "Au", "Au", "Au", "Au", "Au", "Au", "Au", "Au", "Au", "Au", "Au", "Au"], "cartesian_positions_angstrom": [[-5.855, -3.237, -15.036], [-3.337, -1.737, -15.035], [-0.818, -0.222, -15.032], [-3.337, -4.752, -15.032], [-5.85, -6.263, -15.018], [-2.513, -6.261, -12.697], [-2.51, -0.25, -12.686], [-5.028, -4.722, -12.684], [-5.026, -1.731, -12.676], [-2.508, -3.243, -12.675], [-3.8, -6.294, -10.06], [-6.304, -6.296, -10.069], [-5.023, -3.826, -9.701], [-5.028, -1.205, -9.701], [-2.519, -1.21, -9.7], [-2.513, -3.821, -9.701], [-1.259, -1.251, -8.88], [-3.774, -1.255, -8.872], [-1.252, -3.79, -8.882], [-3.773, -3.791, -8.875], [-3.782, -6.298, -8.856], [-6.3, -6.296, -8.868], [-3.776, -2.524, -8.022], [-1.254, -2.52, -8.02], [-6.29, -5.034, -8.008], [-1.26, -0.013, -8.005], [-3.771, -5.032, -8.004], [-3.772, -0.007, -8.012], [-5.029, -2.516, -7.127], [-2.517, -2.519, -7.125], [-2.515, -5.041, -7.109], [-5.031, -5.038, -7.109], [-5.034, -7.551, -7.11], [0.005, 0.0, -7.119], [-5.029, -1.26, -6.229], [-2.517, -1.26, -6.222], [-2.517, -3.779, -6.226], [-5.037, -3.774, -6.228], [-5.031, -6.294, -6.221], [-2.518, -6.298, -6.222], [-3.778, -1.254, -5.335], [-1.252, -1.257, -5.338], [-3.778, -3.776, -5.342], [-6.289, -6.293, -5.336], [-3.776, -6.294, -5.333], [-1.26, -3.768, -5.342], [-3.78, -7.552, -4.445], [-3.777, -2.517, -4.451], [-3.775, 0.004, -4.443], [-1.26, -2.513, -4.446], [-6.294, -5.029, -4.453], [-3.774, -5.035, -4.449], [-5.036, -5.036, -3.561], [-5.036, -2.518, -3.561], [-2.518, -5.036, -3.561], [-2.518, -2.518, -3.561], [-2.518, 0.0, -3.561], [0.0, 0.0, -3.561], [-5.036, -3.777, -2.67], [-5.036, -1.259, -2.67], [-2.518, -3.777, -2.67], [-2.518, -1.259, -2.67], [-5.036, -6.294, -2.67], [-2.518, -6.294, -2.67], [-3.777, -6.294, -1.78], [-3.777, -3.777, -1.78], [-6.294, -6.294, -1.78], [-6.294, -3.777, -1.78], [-1.259, -1.259, -1.78], [-3.777, -1.259, -1.78], [-3.777, -5.036, -0.89], [-3.777, -2.518, -0.89], [-6.294, -5.036, -0.89], [-1.259, -2.518, -0.89], [-1.259, 0.0, -0.89], [-3.777, 0.0, -0.89], [-2.518, -7.553, 0.0], [-2.518, -5.036, 0.0], [-5.036, -7.553, 0.0], [-5.036, -5.036, 0.0], [-5.036, -2.518, 0.0], [-2.518, -2.518, 0.0], [-2.518, -6.294, 0.89], [-2.518, -3.777, 0.89], [-5.036, -6.294, 0.89], [-5.036, -3.777, 0.89], [-5.036, -1.259, 0.89], [-2.518, -1.259, 0.89], [-3.777, -1.259, 1.78], [-6.294, -6.294, 1.78], [-1.259, -1.259, 1.78], [-3.777, -6.294, 1.78], [-3.777, -3.777, 1.78], [-1.259, -3.777, 1.78], [-6.294, -7.553, 2.67], [-6.294, -5.036, 2.67], [-3.777, -7.553, 2.67], [-3.777, -5.036, 2.67], [-3.777, -2.518, 2.67], [-1.259, -2.518, 2.67], [-2.518, -2.518, 3.561], [-5.036, -7.553, 3.561], [-5.036, -2.518, 3.561], [-2.518, -7.553, 3.561], [-2.518, -5.036, 3.561], [-5.036, -5.036, 3.561], [-5.036, -3.772, 4.454], [-5.036, -1.262, 4.452], [-2.517, -6.295, 4.454], [-2.52, -1.262, 4.449], [-5.038, -6.289, 4.452], [-2.517, -3.78, 4.451], [-6.295, -3.78, 5.341], [-1.261, -1.257, 5.339], [-3.778, -6.289, 5.346], [-6.294, -6.291, 5.339], [-3.776, -3.78, 5.344], [-3.778, -1.26, 5.337], [-1.262, -0.005, 6.225], [-6.295, -7.553, 6.219], [-1.261, -2.516, 6.227], [-3.78, -2.514, 6.222], [-6.296, -5.037, 6.242], [-3.78, -5.032, 6.246], [-5.038, -7.544, 7.116], [-2.523, -2.52, 7.117], [-5.034, 0.006, 7.114], [-5.031, -2.527, 7.117], [-5.036, -5.036, 7.138], [-2.522, -5.03, 7.138], [-2.536, -1.254, 7.971], [-5.039, -1.26, 7.972], [-2.518, -6.305, 7.991], [-5.037, -6.306, 7.992], [-2.519, -3.758, 7.992], [-5.035, -3.765, 7.995], [-6.294, -6.342, 8.812], [-3.776, -3.726, 8.818], [-1.26, -3.715, 8.814], [-3.777, -6.35, 8.811], [-2.554, -1.261, 9.176], [-5.092, -1.263, 9.175], [-6.305, -5.819, 11.792], [-3.787, -4.305, 11.794], [-3.786, -7.297, 11.803], [-1.267, -2.826, 11.802], [-3.783, -1.286, 11.817], [-0.452, -1.282, 14.139], [-5.483, -7.322, 14.153], [-2.965, -2.793, 14.154], [-5.483, -4.307, 14.157], [-2.965, -5.808, 14.157], [-4.675, -5.812, 16.499], [-2.157, -4.298, 16.499], [-4.673, -2.786, 16.495], [-2.152, -1.278, 16.496], [-7.191, -7.324, 16.495], [-3.866, -7.323, 18.844], [-6.382, -5.811, 18.841], [-3.865, -4.297, 18.84], [-1.348, -2.785, 18.843], [-3.869, -1.277, 18.843]]}, "structure_relaxed_in_r2scan": {"lattice_angstrom": [[-5.035, 0.0, 0.0], [-2.518, -7.553, 0.0], [-2.369, -2.578, 36.15]], "species": ["Au", "Au", "Au", "Au", "Au", "Au", "Au", "Au", "Au", "Au", "O", "O", "O", "O", "O", "O", "C", "C", "C", "C", "C", "C", "C", "C", "C", "C", "C", "C", "C", "C", "C", "C", "C", "C", "C", "C", "C", "C", "C", "C", "C", "C", "C", "C", "C", "C", "C", "C", "C", "C", "C", "C", "C", "C", "C", "C", "C", "C", "C", "C", "C", "C", "C", "C", "C", "C", "C", "C", "C", "C", "C", "C", "C", "C", "C", "C", "C", "C", "C", "C", "C", "C", "C", "C", "C", "C", "C", "C", "C", "C", "C", "C", "C", "C", "C", "C", "C", "C", "C", "C", "C", "C", "C", "C", "C", "C", "C", "C", "C", "C", "C", "C", "C", "C", "C", "C", "C", "C", "C", "C", "C", "C", "C", "C", "C", "C", "C", "C", "C", "C", "C", "C", "C", "C", "C", "C", "O", "O", "O", "O", "O", "O", "Au", "Au", "Au", "Au", "Au", "Au", "Au", "Au", "Au", "Au", "Au", "Au", "Au", "Au", "Au", "Au", "Au", "Au", "Au", "Au"], "cartesian_positions_angstrom": [[-5.836, -3.24, -15.067], [-3.318, -1.737, -15.066], [-0.794, -0.224, -15.056], [-3.312, -4.754, -15.059], [-5.827, -6.264, -15.048], [-2.533, -6.256, -12.745], [-2.532, -0.244, -12.745], [-5.045, -4.721, -12.742], [-5.044, -1.734, -12.728], [-2.527, -3.235, -12.727], [-3.789, -6.295, -10.093], [-6.284, -6.3, -10.099], [-5.035, -3.824, -9.698], [-5.036, -1.211, -9.694], [-2.517, -1.215, -9.697], [-2.516, -3.825, -9.7], [-1.261, -1.246, -8.881], [-3.774, -1.249, -8.883], [-1.258, -3.794, -8.883], [-3.776, -3.79, -8.886], [-3.774, -6.295, -8.886], [-6.297, -6.296, -8.892], [-3.775, -2.521, -8.027], [-1.259, -2.521, -8.03], [-6.294, -5.039, -8.014], [-1.258, -0.002, -8.012], [-3.775, -5.033, -8.015], [-3.776, -0.002, -8.017], [-5.036, -2.518, -7.13], [-2.516, -2.518, -7.129], [-2.517, -5.034, -7.117], [-5.034, -5.035, -7.118], [-5.036, -7.558, -7.116], [0.003, -0.004, -7.117], [-5.034, -1.263, -6.231], [-2.516, -1.263, -6.229], [-2.518, -3.774, -6.232], [-5.038, -3.775, -6.232], [-5.034, -6.296, -6.233], [-2.516, -6.295, -6.232], [-3.776, -1.261, -5.34], [-1.256, -1.26, -5.341], [-3.777, -3.774, -5.343], [-6.293, -6.293, -5.342], [-3.775, -6.291, -5.342], [-1.261, -3.772, -5.341], [-3.777, -7.552, -4.452], [-3.777, -2.519, -4.451], [-3.777, 0.001, -4.452], [-1.259, -2.516, -4.45], [-6.294, -5.033, -4.451], [-3.777, -5.032, -4.45], [-5.036, -5.036, -3.561], [-5.036, -2.518, -3.561], [-2.518, -5.036, -3.561], [-2.518, -2.518, -3.561], [-2.518, 0.0, -3.561], [0.0, 0.0, -3.561], [-5.036, -3.777, -2.67], [-5.036, -1.259, -2.67], [-2.518, -3.777, -2.67], [-2.518, -1.259, -2.67], [-5.036, -6.294, -2.67], [-2.518, -6.294, -2.67], [-3.777, -6.294, -1.78], [-3.777, -3.777, -1.78], [-6.294, -6.294, -1.78], [-6.294, -3.777, -1.78], [-1.259, -1.259, -1.78], [-3.777, -1.259, -1.78], [-3.777, -5.036, -0.89], [-3.777, -2.518, -0.89], [-6.294, -5.036, -0.89], [-1.259, -2.518, -0.89], [-1.259, 0.0, -0.89], [-3.777, 0.0, -0.89], [-2.518, -7.553, 0.0], [-2.518, -5.036, 0.0], [-5.036, -7.553, 0.0], [-5.036, -5.036, 0.0], [-5.036, -2.518, 0.0], [-2.518, -2.518, 0.0], [-2.518, -6.294, 0.89], [-2.518, -3.777, 0.89], [-5.036, -6.294, 0.89], [-5.036, -3.777, 0.89], [-5.036, -1.259, 0.89], [-2.518, -1.259, 0.89], [-3.777, -1.259, 1.78], [-6.294, -6.294, 1.78], [-1.259, -1.259, 1.78], [-3.777, -6.294, 1.78], [-3.777, -3.777, 1.78], [-1.259, -3.777, 1.78], [-6.294, -7.553, 2.67], [-6.294, -5.036, 2.67], [-3.777, -7.553, 2.67], [-3.777, -5.036, 2.67], [-3.777, -2.518, 2.67], [-1.259, -2.518, 2.67], [-2.518, -2.518, 3.561], [-5.036, -7.553, 3.561], [-5.036, -2.518, 3.561], [-2.518, -7.553, 3.561], [-2.518, -5.036, 3.561], [-5.036, -5.036, 3.561], [-5.035, -3.779, 4.452], [-5.036, -1.259, 4.452], [-2.519, -6.292, 4.451], [-2.518, -1.259, 4.452], [-5.036, -6.292, 4.451], [-2.517, -3.778, 4.451], [-6.294, -3.778, 5.342], [-1.259, -1.256, 5.343], [-3.777, -6.29, 5.342], [-6.295, -6.292, 5.34], [-3.776, -3.781, 5.342], [-3.777, -1.26, 5.342], [-1.26, 0.004, 6.228], [-6.295, -7.551, 6.226], [-1.26, -2.518, 6.226], [-3.777, -2.522, 6.227], [-6.294, -5.036, 6.238], [-3.779, -5.035, 6.242], [-5.037, -7.553, 7.124], [-2.518, -2.521, 7.125], [-5.035, 0.002, 7.124], [-5.036, -2.514, 7.124], [-5.038, -5.034, 7.141], [-2.517, -5.037, 7.137], [-2.522, -1.26, 7.996], [-5.032, -1.256, 8.0], [-2.523, -6.307, 7.994], [-5.032, -6.308, 7.992], [-2.522, -3.766, 7.993], [-5.033, -3.759, 7.991], [-6.294, -6.341, 8.803], [-3.777, -3.728, 8.813], [-1.258, -3.731, 8.8], [-3.778, -6.34, 8.813], [-2.508, -1.261, 9.204], [-5.045, -1.255, 9.206], [-6.255, -5.802, 11.846], [-3.737, -4.301, 11.845], [-3.732, -7.292, 11.864], [-1.218, -2.814, 11.861], [-3.73, -1.28, 11.863], [-0.433, -1.27, 14.168], [-5.465, -7.311, 14.176], [-2.948, -2.78, 14.178], [-5.459, -4.294, 14.186], [-2.941, -5.797, 14.186], [-4.699, -5.814, 16.481], [-2.182, -4.3, 16.481], [-4.698, -2.788, 16.478], [-2.177, -1.28, 16.479], [-7.215, -7.325, 16.479], [-3.922, -7.323, 18.791], [-6.438, -5.812, 18.788], [-3.921, -4.297, 18.788], [-1.405, -2.786, 18.79], [-3.926, -1.278, 18.791]]}}, {"contact_face": "(111)", "contact_strains_percent": [4.5, -3.9], "area_angstrom2": 44.4, "formula": "C140Au36O14", "electron_barrier_eV": 1.63, "hole_barrier_eV": 3.66, "interface_energy_J_per_m2": -0.56, "k_mesh": [6, 4, 1], "largest_force_eV_per_angstrom": 0.193, "relaxation_settled": true, "thickest_mixed_layer_angstrom": 0.0, "contact_atoms": 36, "contact_atoms_over_3.6_angstrom_from_the_semiconductors": 36, "structure_from_the_learned_potential": {"lattice_angstrom": [[2.518, 5.035, 0.0], [-7.553, 2.518, 0.0], [-2.862, -0.408, 36.655]], "species": ["Au", "Au", "Au", "Au", "Au", "Au", "Au", "Au", "Au", "Au", "Au", "Au", "O", "O", "O", "O", "O", "O", "O", "C", "C", "C", "C", "C", "C", "C", "C", "C", "C", "C", "C", "C", "C", "C", "C", "C", "C", "C", "C", "C", "C", "C", "C", "C", "C", "C", "C", "C", "C", "C", "C", "C", "C", "C", "C", "C", "C", "C", "C", "C", "C", "C", "C", "C", "C", "C", "C", "C", "C", "C", "C", "C", "C", "C", "C", "C", "C", "C", "C", "C", "C", "C", "C", "C", "C", "C", "C", "C", "C", "C", "C", "C", "C", "C", "C", "C", "C", "C", "C", "C", "C", "C", "C", "C", "C", "C", "C", "C", "C", "C", "C", "C", "C", "C", "C", "C", "C", "C", "C", "C", "C", "C", "C", "C", "C", "C", "C", "C", "C", "C", "C", "C", "C", "C", "C", "C", "C", "C", "C", "C", "C", "C", "C", "C", "C", "C", "C", "C", "C", "C", "C", "C", "C", "C", "C", "C", "C", "C", "C", "O", "O", "O", "O", "O", "O", "O", "Au", "Au", "Au", "Au", "Au", "Au", "Au", "Au", "Au", "Au", "Au", "Au", "Au", "Au", "Au", "Au", "Au", "Au", "Au", "Au", "Au", "Au", "Au", "Au"], "cartesian_positions_angstrom": [[-2.329, 4.556, -14.285], [-4.01, 7.078, -14.286], [-5.263, 4.556, -14.283], [0.605, 4.558, -14.286], [-3.585, 2.041, -14.284], [-0.645, 2.039, -14.281], [-5.448, 6.224, -11.881], [-2.503, 6.223, -11.887], [-0.833, 3.706, -11.868], [-2.077, 1.184, -11.879], [-6.693, 3.702, -11.865], [-3.763, 3.707, -11.864], [-6.296, 3.774, -8.809], [1.271, 3.779, -8.794], [-1.248, 6.295, -8.797], [-3.776, 6.301, -8.813], [-3.776, 3.784, -8.798], [-1.254, 3.771, -8.801], [-1.255, 1.26, -8.818], [-1.254, 2.509, -7.984], [-6.292, 5.029, -7.986], [-6.294, 2.517, -7.985], [-3.773, 2.52, -7.984], [-1.253, 5.031, -7.984], [-3.774, 5.046, -7.986], [1.261, 5.044, -7.982], [0.004, 2.518, -7.117], [-2.514, 2.516, -7.118], [0.004, 5.035, -7.114], [-5.033, 5.036, -7.118], [-5.033, 2.522, -7.119], [-5.033, 7.554, -7.116], [-2.515, 5.038, -7.12], [-2.516, 3.775, -6.228], [-2.518, 1.258, -6.226], [0.0, 1.26, -6.226], [-0.0, 3.774, -6.226], [-5.035, 3.779, -6.226], [-2.515, 6.297, -6.227], [-5.036, 6.293, -6.226], [-1.259, 1.258, -5.338], [-1.258, 3.78, -5.337], [-3.775, 3.776, -5.337], [-6.293, 3.78, -5.336], [-3.775, 1.26, -5.335], [1.257, 3.776, -5.338], [-3.775, 6.296, -5.339], [1.259, 5.035, -4.448], [-1.26, 5.037, -4.447], [-6.294, 5.036, -4.446], [-1.259, 2.519, -4.45], [-3.777, 2.518, -4.447], [-3.776, 5.036, -4.449], [-6.294, 2.52, -4.45], [0.0, 0.0, -3.561], [0.0, 2.518, -3.561], [-5.036, 2.518, -3.561], [-5.036, 5.036, -3.561], [0.0, 5.036, -3.561], [-2.518, 2.518, -3.561], [-2.518, 5.036, -3.561], [0.0, 1.259, -2.67], [0.0, 3.777, -2.67], [-5.036, 3.777, -2.67], [-5.036, 6.294, -2.67], [-2.518, 1.259, -2.67], [-2.518, 3.777, -2.67], [-2.518, 6.294, -2.67], [-3.777, 6.294, -1.78], [-6.294, 3.777, -1.78], [-3.777, 1.259, -1.78], [-3.777, 3.777, -1.78], [1.259, 3.777, -1.78], [-1.259, 1.259, -1.78], [-1.259, 3.777, -1.78], [-6.294, 2.518, -0.89], [1.259, 2.518, -0.89], [-3.777, 2.518, -0.89], [-3.777, 5.036, -0.89], [1.259, 5.036, -0.89], [-1.259, 2.518, -0.89], [-1.259, 5.036, -0.89], [-2.518, 5.036, 0.0], [-5.036, 2.518, 0.0], [0.0, 5.036, 0.0], [-2.518, 2.518, 0.0], [-5.036, 5.036, 0.0], [0.0, 0.0, 0.0], [0.0, 2.518, 0.0], [-2.518, 6.294, 0.89], [-5.036, 3.777, 0.89], [-2.518, 1.259, 0.89], [-2.518, 3.777, 0.89], [-5.036, 6.294, 0.89], [0.0, 1.259, 0.89], [0.0, 3.777, 0.89], [-1.259, 3.777, 1.78], [-3.777, 1.259, 1.78], [1.259, 3.777, 1.78], [-1.259, 1.259, 1.78], [-3.777, 3.777, 1.78], [-3.777, 6.294, 1.78], [-6.294, 3.777, 1.78], [-1.259, 5.036, 2.67], [-3.777, 2.518, 2.67], [1.259, 5.036, 2.67], [-1.259, 2.518, 2.67], [-3.777, 5.036, 2.67], [-6.294, 2.518, 2.67], [1.259, 2.518, 2.67], [0.0, 2.518, 3.561], [0.0, 5.036, 3.561], [-5.036, 5.036, 3.561], [0.0, 0.0, 3.561], [-2.518, 2.518, 3.561], [-2.518, 5.036, 3.561], [-5.036, 2.518, 3.561], [-5.038, 3.777, 4.449], [-2.518, 3.775, 4.452], [0.002, 3.777, 4.453], [-2.519, 6.295, 4.449], [-5.037, 6.294, 4.449], [-2.518, 1.26, 4.45], [-0.002, 1.258, 4.449], [-3.777, 6.295, 5.338], [-1.26, 6.295, 5.34], [-1.259, 3.778, 5.34], [-3.779, 3.775, 5.338], [-1.26, 1.259, 5.338], [-6.295, 3.777, 5.337], [1.258, 3.778, 5.341], [-6.298, 2.519, 6.226], [-1.261, 5.037, 6.229], [-1.258, 2.516, 6.223], [-3.78, 5.036, 6.226], [1.256, 5.038, 6.227], [1.259, 2.517, 6.224], [-3.78, 2.516, 6.227], [0.0, 5.037, 7.116], [-5.038, 5.034, 7.114], [-5.04, 2.516, 7.114], [0.0, 2.516, 7.11], [-2.521, 5.037, 7.114], [-2.518, 2.518, 7.111], [-5.038, 7.555, 7.117], [-5.036, 6.295, 8.005], [-0.001, 3.775, 8.004], [-2.516, 6.295, 8.005], [-2.518, 1.262, 8.004], [-2.518, 3.779, 8.004], [-0.002, 1.262, 8.005], [-5.037, 3.775, 8.005], [-1.259, 1.259, 8.87], [1.26, 3.78, 8.869], [-1.261, 3.782, 8.869], [-3.777, 6.292, 8.869], [-3.777, 1.255, 8.868], [-3.777, 3.777, 8.87], [-6.295, 3.771, 8.87], [-6.304, 5.036, 9.685], [-1.266, 5.037, 9.696], [1.254, 5.038, 9.691], [-1.265, 2.522, 9.685], [-3.779, 2.516, 9.686], [-6.299, 2.514, 9.691], [-3.776, 5.036, 9.692], [-3.605, 5.039, 12.786], [1.02, 2.518, 12.788], [-0.672, 5.04, 12.796], [-1.913, 2.516, 12.798], [2.271, 5.039, 12.809], [-4.855, 2.518, 12.809], [-2.11, 4.191, 15.209], [0.828, 4.19, 15.21], [-5.044, 4.192, 15.211], [-3.783, 6.705, 15.212], [-3.36, 1.67, 15.214], [-0.424, 1.673, 15.214], [-0.616, 3.34, 17.599], [-1.874, 0.821, 17.601], [-2.294, 5.857, 17.6], [-5.232, 5.857, 17.599], [-3.553, 3.339, 17.6], [-6.49, 3.339, 17.601], [-0.808, 5.004, 19.983], [-2.066, 2.486, 19.984], [-5.003, 2.486, 19.984], [2.13, 5.004, 19.984], [-3.746, 5.004, 19.982], [0.87, 2.487, 19.982]]}, "structure_relaxed_in_r2scan": {"lattice_angstrom": [[2.518, 5.035, 0.0], [-7.553, 2.518, 0.0], [-2.945, -0.316, 36.626]], "species": ["Au", "Au", "Au", "Au", "Au", "Au", "Au", "Au", "Au", "Au", "Au", "Au", "O", "O", "O", "O", "O", "O", "O", "C", "C", "C", "C", "C", "C", "C", "C", "C", "C", "C", "C", "C", "C", "C", "C", "C", "C", "C", "C", "C", "C", "C", "C", "C", "C", "C", "C", "C", "C", "C", "C", "C", "C", "C", "C", "C", "C", "C", "C", "C", "C", "C", "C", "C", "C", "C", "C", "C", "C", "C", "C", "C", "C", "C", "C", "C", "C", "C", "C", "C", "C", "C", "C", "C", "C", "C", "C", "C", "C", "C", "C", "C", "C", "C", "C", "C", "C", "C", "C", "C", "C", "C", "C", "C", "C", "C", "C", "C", "C", "C", "C", "C", "C", "C", "C", "C", "C", "C", "C", "C", "C", "C", "C", "C", "C", "C", "C", "C", "C", "C", "C", "C", "C", "C", "C", "C", "C", "C", "C", "C", "C", "C", "C", "C", "C", "C", "C", "C", "C", "C", "C", "C", "C", "C", "C", "C", "C", "C", "C", "O", "O", "O", "O", "O", "O", "O", "Au", "Au", "Au", "Au", "Au", "Au", "Au", "Au", "Au", "Au", "Au", "Au", "Au", "Au", "Au", "Au", "Au", "Au", "Au", "Au", "Au", "Au", "Au", "Au"], "cartesian_positions_angstrom": [[-2.314, 4.558, -14.391], [-3.992, 7.076, -14.391], [-5.251, 4.559, -14.391], [0.624, 4.558, -14.39], [-3.573, 2.04, -14.391], [-0.636, 2.041, -14.391], [-5.47, 6.235, -12.06], [-2.535, 6.233, -12.06], [-0.855, 3.717, -12.062], [-2.117, 1.2, -12.06], [-6.733, 3.719, -12.063], [-3.794, 3.715, -12.061], [-6.291, 3.78, -8.793], [1.258, 3.776, -8.796], [-1.26, 6.296, -8.795], [-3.775, 6.296, -8.796], [-3.775, 3.778, -8.795], [-1.261, 3.774, -8.796], [-1.258, 1.255, -8.799], [-1.26, 2.515, -7.992], [-6.293, 5.038, -7.986], [-6.292, 2.518, -7.988], [-3.778, 2.519, -7.99], [-1.261, 5.035, -7.992], [-3.778, 5.038, -7.988], [1.26, 5.033, -7.989], [-0.002, 2.517, -7.12], [-2.516, 2.519, -7.12], [-0.001, 5.034, -7.12], [-5.036, 5.037, -7.115], [-5.036, 2.518, -7.115], [-5.035, 7.552, -7.117], [-2.518, 5.036, -7.117], [-2.519, 3.778, -6.227], [-2.515, 1.26, -6.227], [0.002, 1.259, -6.225], [0.001, 3.775, -6.228], [-5.037, 3.776, -6.224], [-2.522, 6.294, -6.225], [-5.033, 6.295, -6.224], [-1.257, 1.257, -5.335], [-1.259, 3.775, -5.338], [-3.778, 3.78, -5.337], [-6.296, 3.775, -5.333], [-3.776, 1.261, -5.341], [1.26, 3.775, -5.336], [-3.777, 6.294, -5.331], [1.259, 5.033, -4.447], [-1.258, 5.037, -4.45], [-6.295, 5.035, -4.446], [-1.258, 2.517, -4.447], [-3.776, 2.519, -4.448], [-3.777, 5.036, -4.445], [-6.294, 2.517, -4.444], [0.0, 0.0, -3.561], [0.0, 2.518, -3.561], [-5.036, 2.518, -3.561], [-5.036, 5.036, -3.561], [0.0, 5.036, -3.561], [-2.518, 2.518, -3.561], [-2.518, 5.036, -3.561], [0.0, 1.259, -2.67], [0.0, 3.777, -2.67], [-5.036, 3.777, -2.67], [-5.036, 6.294, -2.67], [-2.518, 1.259, -2.67], [-2.518, 3.777, -2.67], [-2.518, 6.294, -2.67], [-3.777, 6.294, -1.78], [-6.294, 3.777, -1.78], [-3.777, 1.259, -1.78], [-3.777, 3.777, -1.78], [1.259, 3.777, -1.78], [-1.259, 1.259, -1.78], [-1.259, 3.777, -1.78], [-6.294, 2.518, -0.89], [1.259, 2.518, -0.89], [-3.777, 2.518, -0.89], [-3.777, 5.036, -0.89], [1.259, 5.036, -0.89], [-1.259, 2.518, -0.89], [-1.259, 5.036, -0.89], [-2.518, 5.036, 0.0], [-5.036, 2.518, 0.0], [0.0, 5.036, 0.0], [-2.518, 2.518, 0.0], [-5.036, 5.036, 0.0], [0.0, 0.0, 0.0], [0.0, 2.518, 0.0], [-2.518, 6.294, 0.89], [-5.036, 3.777, 0.89], [-2.518, 1.259, 0.89], [-2.518, 3.777, 0.89], [-5.036, 6.294, 0.89], [0.0, 1.259, 0.89], [0.0, 3.777, 0.89], [-1.259, 3.777, 1.78], [-3.777, 1.259, 1.78], [1.259, 3.777, 1.78], [-1.259, 1.259, 1.78], [-3.777, 3.777, 1.78], [-3.777, 6.294, 1.78], [-6.294, 3.777, 1.78], [-1.259, 5.036, 2.67], [-3.777, 2.518, 2.67], [1.259, 5.036, 2.67], [-1.259, 2.518, 2.67], [-3.777, 5.036, 2.67], [-6.294, 2.518, 2.67], [1.259, 2.518, 2.67], [0.0, 2.518, 3.561], [0.0, 5.036, 3.561], [-5.036, 5.036, 3.561], [0.0, 0.0, 3.561], [-2.518, 2.518, 3.561], [-2.518, 5.036, 3.561], [-5.036, 2.518, 3.561], [-5.037, 3.777, 4.45], [-2.519, 3.777, 4.45], [-0.002, 3.777, 4.449], [-2.519, 6.294, 4.451], [-5.038, 6.294, 4.452], [-2.519, 1.258, 4.451], [-0.002, 1.259, 4.452], [-3.779, 6.295, 5.34], [-1.261, 6.293, 5.339], [-1.26, 3.775, 5.34], [-3.779, 3.776, 5.34], [-1.26, 1.258, 5.34], [-6.297, 3.777, 5.34], [1.259, 3.778, 5.34], [-6.295, 2.519, 6.23], [-1.261, 5.033, 6.228], [-1.262, 2.518, 6.23], [-3.777, 5.035, 6.228], [1.259, 5.035, 6.23], [1.258, 2.519, 6.23], [-3.779, 2.518, 6.23], [-0.003, 5.034, 7.117], [-5.035, 5.036, 7.119], [-5.036, 2.519, 7.12], [-0.002, 2.518, 7.118], [-2.519, 5.035, 7.119], [-2.521, 2.518, 7.119], [-5.036, 7.553, 7.118], [-5.04, 6.294, 8.009], [-0.003, 3.775, 8.011], [-2.52, 6.294, 8.01], [-2.519, 1.257, 8.011], [-2.518, 3.776, 8.011], [-0.003, 1.26, 8.011], [-5.039, 3.778, 8.011], [-1.261, 1.259, 8.884], [1.254, 3.776, 8.885], [-1.261, 3.778, 8.885], [-3.779, 6.294, 8.881], [-3.777, 1.26, 8.884], [-3.779, 3.776, 8.881], [-6.298, 3.774, 8.884], [-6.302, 5.033, 9.69], [-1.251, 5.036, 9.694], [1.26, 5.036, 9.692], [-1.26, 2.518, 9.691], [-3.776, 2.519, 9.689], [-6.297, 2.516, 9.692], [-3.776, 5.035, 9.689], [-3.551, 5.003, 12.944], [1.064, 2.485, 12.945], [-0.613, 5.003, 12.948], [-1.874, 2.486, 12.948], [2.324, 5.003, 12.948], [-4.811, 2.486, 12.947], [-2.089, 4.156, 15.276], [0.849, 4.155, 15.276], [-5.026, 4.156, 15.276], [-3.767, 6.672, 15.276], [-3.347, 1.638, 15.277], [-0.41, 1.638, 15.276], [-0.612, 3.35, 17.588], [-1.87, 0.832, 17.588], [-2.29, 5.868, 17.588], [-5.228, 5.868, 17.588], [-3.549, 3.35, 17.588], [-6.486, 3.35, 17.588], [-0.855, 5.032, 19.921], [-2.114, 2.515, 19.92], [-5.052, 2.515, 19.92], [2.082, 5.032, 19.92], [-3.793, 5.032, 19.921], [0.823, 2.515, 19.92]]}}, {"contact_face": "(110)", "contact_strains_percent": [5.7, -0.3], "area_angstrom2": 38.0, "formula": "C126Au27O12", "electron_barrier_eV": 2.89, "hole_barrier_eV": 2.4, "interface_energy_J_per_m2": -0.6, "rough_electron_barriers_at_the_semiconductors_upper_and_lower_faces_from_the_field_in_its_middle_eV": [3.03, 2.75], "k_mesh": [6, 4, 1], "largest_force_eV_per_angstrom": 0.086, "relaxation_settled": true, "thickest_mixed_layer_angstrom": 0.0, "contact_atoms": 27, "contact_atoms_over_3.6_angstrom_from_the_semiconductors": 25, "structure_from_the_learned_potential": {"lattice_angstrom": [[5.035, 0.0, 0.0], [0.0, 7.553, 0.0], [2.181, -2.549, 35.73]], "species": ["Au", "Au", "Au", "Au", "Au", "Au", "Au", "Au", "Au", "O", "O", "O", "O", "O", "O", "C", "C", "C", "C", "C", "C", "C", "C", "C", "C", "C", "C", "C", "C", "C", "C", "C", "C", "C", "C", "C", "C", "C", "C", "C", "C", "C", "C", "C", "C", "C", "C", "C", "C", "C", "C", "C", "C", "C", "C", "C", "C", "C", "C", "C", "C", "C", "C", "C", "C", "C", "C", "C", "C", "C", "C", "C", "C", "C", "C", "C", "C", "C", "C", "C", "C", "C", "C", "C", "C", "C", "C", "C", "C", "C", "C", "C", "C", "C", "C", "C", "C", "C", "C", "C", "C", "C", "C", "C", "C", "C", "C", "C", "C", "C", "C", "C", "C", "C", "C", "C", "C", "C", "C", "C", "C", "C", "C", "C", "C", "C", "C", "C", "C", "C", "C", "C", "C", "C", "C", "C", "C", "C", "C", "C", "C", "O", "O", "O", "O", "O", "O", "Au", "Au", "Au", "Au", "Au", "Au", "Au", "Au", "Au", "Au", "Au", "Au", "Au", "Au", "Au", "Au", "Au", "Au"], "cartesian_positions_angstrom": [[2.464, 2.501, -15.04], [0.784, 5.015, -15.018], [4.142, -0.013, -15.014], [3.312, 5.023, -13.488], [1.623, -0.013, -13.486], [-0.05, 2.503, -13.473], [2.47, 2.506, -12.29], [0.797, 5.0, -12.273], [4.142, 0.007, -12.271], [3.763, 6.269, -10.065], [1.252, 6.31, -10.064], [5.037, 1.215, -9.692], [2.524, 1.221, -9.691], [2.52, 3.839, -9.703], [0.004, 3.825, -9.698], [1.257, 1.248, -8.871], [1.258, 3.787, -8.876], [3.782, 1.248, -8.866], [3.776, 6.298, -8.858], [3.776, 3.792, -8.876], [1.254, 6.29, -8.858], [3.777, 2.522, -8.022], [1.257, 2.521, -8.021], [1.262, 5.028, -8.005], [1.26, 0.003, -8.003], [3.775, 5.033, -8.004], [3.781, 7.556, -8.0], [2.518, 2.522, -7.124], [5.035, 2.522, -7.124], [2.518, 5.039, -7.107], [0.0, 5.034, -7.11], [0.004, 7.552, -7.102], [2.518, 7.549, -7.106], [5.037, 3.773, -6.222], [2.515, 1.264, -6.229], [2.516, 3.776, -6.224], [5.032, 6.29, -6.224], [5.037, 1.267, -6.228], [2.521, 6.294, -6.22], [1.257, 6.298, -5.34], [3.775, 3.775, -5.334], [1.26, 3.783, -5.332], [1.258, 1.261, -5.335], [3.776, 1.262, -5.341], [3.778, 6.297, -5.331], [1.259, 5.045, -4.446], [3.777, 5.036, -4.447], [1.26, 7.552, -4.447], [1.258, 2.521, -4.448], [3.776, 7.559, -4.447], [3.777, 2.516, -4.447], [2.518, 0.0, -3.561], [2.518, 2.518, -3.561], [2.518, 5.036, -3.561], [0.0, 0.0, -3.561], [0.0, 2.518, -3.561], [0.0, 5.036, -3.561], [2.518, 1.259, -2.67], [2.518, 3.777, -2.67], [2.518, 6.294, -2.67], [0.0, 1.259, -2.67], [0.0, 3.777, -2.67], [5.036, 6.294, -2.67], [3.777, 6.294, -1.78], [3.777, 1.259, -1.78], [3.777, 3.777, -1.78], [1.259, 6.294, -1.78], [1.259, 1.259, -1.78], [1.259, 3.777, -1.78], [3.777, 7.553, -0.89], [3.777, 2.518, -0.89], [3.777, 5.036, -0.89], [1.259, 7.553, -0.89], [1.259, 2.518, -0.89], [1.259, 5.036, -0.89], [0.0, 5.036, 0.0], [0.0, 0.0, 0.0], [0.0, 2.518, 0.0], [2.518, 5.036, 0.0], [2.518, 0.0, 0.0], [2.518, 2.518, 0.0], [0.0, 6.294, 0.89], [0.0, 1.259, 0.89], [0.0, 3.777, 0.89], [2.518, 6.294, 0.89], [2.518, 1.259, 0.89], [2.518, 3.777, 0.89], [1.259, 3.777, 1.78], [1.259, 6.294, 1.78], [1.259, 1.259, 1.78], [3.777, 3.777, 1.78], [3.777, 6.294, 1.78], [3.777, 1.259, 1.78], [1.259, 5.036, 2.67], [1.259, 7.553, 2.67], [1.259, 2.518, 2.67], [3.777, 5.036, 2.67], [3.777, 7.553, 2.67], [3.777, 2.518, 2.67], [2.518, 2.518, 3.561], [2.518, 5.036, 3.561], [2.518, 0.0, 3.561], [5.036, 2.518, 3.561], [5.036, 5.036, 3.561], [5.036, 0.0, 3.561], [2.515, 3.776, 4.449], [5.034, 6.293, 4.449], [5.036, 3.779, 4.448], [5.034, 1.257, 4.447], [2.52, 6.292, 4.45], [2.514, 1.261, 4.448], [1.257, 3.785, 5.34], [1.255, 1.26, 5.337], [3.775, 1.265, 5.337], [1.258, 6.301, 5.336], [3.778, 6.294, 5.341], [3.775, 3.779, 5.338], [1.258, 5.045, 6.23], [1.256, 2.521, 6.22], [3.775, 0.004, 6.222], [3.771, 2.523, 6.229], [1.261, 0.003, 6.227], [3.773, 5.036, 6.23], [2.518, 5.038, 7.119], [2.512, 2.526, 7.111], [5.032, 2.526, 7.109], [5.03, 5.039, 7.113], [2.523, 7.557, 7.112], [5.032, 7.56, 7.108], [2.508, 1.266, 8.009], [2.511, 6.302, 8.014], [0.009, 1.268, 8.008], [0.01, 3.782, 8.014], [2.512, 3.779, 8.021], [0.016, 6.301, 8.009], [3.777, 1.255, 8.856], [3.781, 3.775, 8.871], [1.261, 6.315, 8.877], [3.783, 6.3, 8.861], [1.259, 1.27, 8.874], [1.258, 3.779, 8.881], [1.262, 7.565, 9.7], [1.261, 2.525, 9.698], [1.266, 5.046, 9.704], [3.773, 1.24, 10.064], [3.791, 3.773, 10.076], [3.77, 6.27, 10.066], [2.911, 2.51, 12.292], [4.677, 7.454, 12.286], [1.278, 4.983, 12.323], [0.41, 2.445, 13.505], [2.146, 7.519, 13.503], [3.796, 4.981, 13.544], [2.951, 2.461, 15.045], [4.643, -0.052, 15.039], [1.279, 4.98, 15.063], [3.798, 4.981, 16.458], [0.438, 2.462, 16.446], [2.122, -0.052, 16.442], [1.282, 4.984, 17.887], [2.959, 2.466, 17.879], [4.64, -0.051, 17.867], [3.802, 4.982, 19.315], [0.444, 2.47, 19.311], [2.124, -0.05, 19.308]]}, "structure_relaxed_in_r2scan": {"lattice_angstrom": [[5.035, 0.0, 0.0], [0.0, 7.553, 0.0], [2.158, -2.554, 35.488]], "species": ["Au", "Au", "Au", "Au", "Au", "Au", "Au", "Au", "Au", "O", "O", "O", "O", "O", "O", "C", "C", "C", "C", "C", "C", "C", "C", "C", "C", "C", "C", "C", "C", "C", "C", "C", "C", "C", "C", "C", "C", "C", "C", "C", "C", "C", "C", "C", "C", "C", "C", "C", "C", "C", "C", "C", "C", "C", "C", "C", "C", "C", "C", "C", "C", "C", "C", "C", "C", "C", "C", "C", "C", "C", "C", "C", "C", "C", "C", "C", "C", "C", "C", "C", "C", "C", "C", "C", "C", "C", "C", "C", "C", "C", "C", "C", "C", "C", "C", "C", "C", "C", "C", "C", "C", "C", "C", "C", "C", "C", "C", "C", "C", "C", "C", "C", "C", "C", "C", "C", "C", "C", "C", "C", "C", "C", "C", "C", "C", "C", "C", "C", "C", "C", "C", "C", "C", "C", "C", "C", "C", "C", "C", "C", "C", "O", "O", "O", "O", "O", "O", "Au", "Au", "Au", "Au", "Au", "Au", "Au", "Au", "Au", "Au", "Au", "Au", "Au", "Au", "Au", "Au", "Au", "Au"], "cartesian_positions_angstrom": [[2.482, 2.501, -14.98], [0.808, 5.007, -14.941], [4.155, -0.009, -14.926], [3.327, 5.014, -13.424], [1.646, -0.008, -13.415], [-0.032, 2.501, -13.377], [2.486, 2.507, -12.271], [0.804, 5.03, -12.23], [4.172, -0.027, -12.218], [3.736, 6.278, -10.116], [1.298, 6.307, -10.117], [5.032, 1.218, -9.698], [2.518, 1.216, -9.697], [2.517, 3.818, -9.696], [0.003, 3.817, -9.696], [1.257, 1.243, -8.879], [1.256, 3.786, -8.876], [3.78, 1.249, -8.877], [3.795, 6.299, -8.892], [3.777, 3.791, -8.879], [1.239, 6.289, -8.894], [3.777, 2.52, -8.023], [1.258, 2.514, -8.023], [1.255, 5.035, -8.019], [1.256, -0.005, -8.02], [3.78, 5.04, -8.02], [3.779, 7.554, -8.019], [2.517, 2.518, -7.125], [5.035, 2.518, -7.124], [2.518, 5.034, -7.123], [-0.001, 5.031, -7.117], [0.0, 7.559, -7.118], [2.518, 7.556, -7.123], [5.035, 3.775, -6.228], [2.517, 1.26, -6.23], [2.517, 3.776, -6.23], [5.035, 6.295, -6.235], [5.036, 1.261, -6.228], [2.518, 6.295, -6.236], [1.26, 6.294, -5.345], [3.776, 3.774, -5.34], [1.258, 3.775, -5.34], [1.259, 1.26, -5.34], [3.777, 1.26, -5.34], [3.776, 6.294, -5.344], [1.259, 5.036, -4.452], [3.776, 5.035, -4.452], [1.259, 7.552, -4.452], [1.259, 2.518, -4.45], [3.776, 7.552, -4.452], [3.776, 2.517, -4.45], [2.518, 0.0, -3.561], [2.518, 2.518, -3.561], [2.518, 5.036, -3.561], [0.0, 0.0, -3.561], [0.0, 2.518, -3.561], [0.0, 5.036, -3.561], [2.518, 1.259, -2.67], [2.518, 3.777, -2.67], [2.518, 6.294, -2.67], [0.0, 1.259, -2.67], [0.0, 3.777, -2.67], [5.036, 6.294, -2.67], [3.777, 6.294, -1.78], [3.777, 1.259, -1.78], [3.777, 3.777, -1.78], [1.259, 6.294, -1.78], [1.259, 1.259, -1.78], [1.259, 3.777, -1.78], [3.777, 7.553, -0.89], [3.777, 2.518, -0.89], [3.777, 5.036, -0.89], [1.259, 7.553, -0.89], [1.259, 2.518, -0.89], [1.259, 5.036, -0.89], [0.0, 5.036, 0.0], [0.0, 0.0, 0.0], [0.0, 2.518, 0.0], [2.518, 5.036, 0.0], [2.518, 0.0, 0.0], [2.518, 2.518, 0.0], [0.0, 6.294, 0.89], [0.0, 1.259, 0.89], [0.0, 3.777, 0.89], [2.518, 6.294, 0.89], [2.518, 1.259, 0.89], [2.518, 3.777, 0.89], [1.259, 3.777, 1.78], [1.259, 6.294, 1.78], [1.259, 1.259, 1.78], [3.777, 3.777, 1.78], [3.777, 6.294, 1.78], [3.777, 1.259, 1.78], [1.259, 5.036, 2.67], [1.259, 7.553, 2.67], [1.259, 2.518, 2.67], [3.777, 5.036, 2.67], [3.777, 7.553, 2.67], [3.777, 2.518, 2.67], [2.518, 2.518, 3.561], [2.518, 5.036, 3.561], [2.518, 0.0, 3.561], [5.036, 2.518, 3.561], [5.036, 5.036, 3.561], [5.036, 0.0, 3.561], [2.518, 3.777, 4.452], [5.034, 6.294, 4.452], [5.033, 3.777, 4.452], [5.034, 1.259, 4.451], [2.519, 6.294, 4.452], [2.519, 1.259, 4.451], [1.258, 3.778, 5.338], [1.259, 1.26, 5.336], [3.777, 1.259, 5.344], [1.259, 6.294, 5.338], [3.776, 6.295, 5.346], [3.776, 3.778, 5.346], [1.259, 5.036, 6.229], [1.258, 2.518, 6.225], [3.776, 0.001, 6.238], [3.777, 2.518, 6.236], [1.258, 0.001, 6.224], [3.777, 5.037, 6.24], [2.514, 5.036, 7.126], [2.513, 2.518, 7.12], [5.04, 2.518, 7.12], [5.039, 5.036, 7.126], [2.511, 7.555, 7.12], [5.04, 7.556, 7.121], [2.514, 1.259, 8.022], [2.516, 6.298, 8.024], [0.002, 1.26, 8.022], [0.004, 3.773, 8.024], [2.515, 3.773, 8.025], [0.003, 6.298, 8.026], [3.776, 1.263, 8.885], [3.778, 3.765, 8.891], [1.26, 6.304, 8.88], [3.777, 6.308, 8.892], [1.258, 1.26, 8.878], [1.259, 3.766, 8.88], [1.258, 7.554, 9.698], [1.261, 2.518, 9.698], [1.259, 5.036, 9.703], [3.779, 1.27, 10.107], [3.79, 3.808, 10.104], [3.76, 6.278, 10.107], [2.905, 2.522, 12.257], [4.682, 7.429, 12.251], [1.27, 4.97, 12.295], [0.399, 2.432, 13.421], [2.149, 7.514, 13.432], [3.791, 4.973, 13.493], [2.943, 2.452, 14.969], [4.642, -0.057, 14.96], [1.28, 4.969, 15.004], [3.799, 4.974, 16.367], [0.433, 2.454, 16.339], [2.121, -0.061, 16.328], [1.279, 4.977, 17.778], [2.955, 2.455, 17.758], [4.64, -0.057, 17.745], [3.794, 4.972, 19.198], [0.445, 2.469, 19.181], [2.122, -0.059, 19.173]]}}], "run_times": ["structure search with the learned potential PET-MAD, 5 runs (128 to 210 atoms): 1,096 to 1,581 s each on 16 vCPUs (AMD EPYC).", "r²SCAN relaxation in our DFT code, 4 runs (162 to 210 atoms): 271 to 849 s each on 16 vCPUs (AMD EPYC).", "r²SCAN single point in our DFT code, 4 runs (162 to 210 atoms): 375 to 1,279 s each on 16 vCPUs (AMD EPYC, Intel Xeon)."]}